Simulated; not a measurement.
{"formula": "SrY2O4", "space_group": "Fd-3m", "property": "lattice thermal conductivity", "of": {"temperature_K": 600}, "method": {"name": "the phonons' Boltzmann equation with three-phonon, four-phonon and isotope scattering, and wave-like tunnelling between branches, on forces from r²SCAN", "program": "The DFT code, phono3py 4.13 and FourPhonon 1.3, with our own scripts for the force constants", "known_error": "In our test of r²SCAN near 300 K on 44 crystals that are bonded in three dimensions, it lay typically 13% above single crystals' measured values and 50% above polycrystals', and one in ten was off by a factor of 2."}, "notes": ["The crystal is taken as perfectly ordered, and any mixing of its elements on one kind of site, as in a solid solution, would usually lower the conductivity, and greatly if their masses differ widely.", "The conductivity is a mean over directions, for the perfect lattice as it is at 0 K, whether or not that survives to this temperature.", "The force constants were fitted to the forces in 44 randomly displaced supercells, with Born charges found by perturbation theory with r²SCAN.", "The strongest bonds set the cubic forces' share, which says little of a loosely held atom.", "The carriers' medians are weighted by the heat that each mode carries, and that of the free path needn't be the product of the other two. These medians follow whichever modes still carry the heat, so more scattering can raise them.", "Branches are counted from the lowest at each wavevector.", "The phonons' mesh has 729 wavevectors, and a listed mode's share of the heat is that of all its equivalent wavevectors together. The modes nearest Γ also stand for the longer waves that the mesh misses, so their shares, and those of the lowest frequencies, depend on the mesh.", "Tunnelling between branches is in the conductivity, and is left out of the shares of the heat and of the medians.", "The grains' walls are taken to scatter every phonon.", "Wavevectors q are in the reciprocal axes of the conventional cell.", "The remaining notes are on the crystal's structure and ground state.", "The gap in r²SCAN is typically 20 to 30% too narrow, by our tests."], "structure": {"origin_choice": 2, "cell": {"a": 9.78}, "sites": [["Sr", "8a", 0.125, 0.125, 0.125], ["Y", "16d", 0.5, 0.5, 0.5], ["O", "32e", 0.2669, 0.2669, 0.2669]], "relaxed_in": "r²SCAN", "starting_structure": "a calculated one from the Open Quantum Materials Database"}, "values": {"conductivity_W_per_m_K": 6.2, "isotopically_pure_conductivity_W_per_m_K": 6.2, "conductivity_in_100_nm_grains_W_per_m_K": 4.0, "frequency_below_which_heat_is_carried_in_100_nm_grains_cm-1": {"50%": 72, "90%": 182}, "percent_of_heat_by_the_lowest_three_branches_in_100_nm_grains": 73, "lattice_thermal_diffusivity_mm2_per_s": 2.6, "isochoric_heat_capacity_MJ_per_m3_K": 2.36, "heat_carriers": {"median_free_path_nm": 49, "median_speed_km_per_s": 3.0, "median_lifetime_ps": 13, "percent_of_heat_capacity_that_carries_half_the_heat": 0.7}, "frequency_below_which_heat_is_carried_cm-1": {"50%": 58, "90%": 155}, "percent_of_heat_by_frequency_cm-1": {"0 to 25": 9, "25 to 50": 32, "50 to 75": 30, "75 to 100": 12, "100 to 125": 4, "125 to 150": 3, "150 to 175": 4, "175 to 200": 2, "200 to 225": 1, "over 225": 4}, "percent_of_heat_by_branch": {"1": 27, "2": 32, "3": 24, "4": 1, "5": 2, "6": 1, "7 to 42": 13}, "modes_that_carry_the_most_heat": [{"branch": 3, "at": "q = (1/9, 1/9, 1/9)", "equivalent_wavevectors": 8, "frequency_cm-1": 42, "speed_km_per_s": 6.3, "lifetime_ps": 29, "percent_of_heat": 7.3}, {"branch": 3, "at": "q = (1/3, 1/9, 1/9)", "equivalent_wavevectors": 24, "frequency_cm-1": 75, "speed_km_per_s": 5.6, "lifetime_ps": 13, "percent_of_heat": 5.4}, {"branch": 1, "at": "q = (1/9, 1/9, 1/9)", "equivalent_wavevectors": 8, "frequency_cm-1": 18, "speed_km_per_s": 2.7, "lifetime_ps": 94, "percent_of_heat": 4.3}, {"branch": 2, "at": "q = (1/9, 1/9, 1/9)", "equivalent_wavevectors": 8, "frequency_cm-1": 18, "speed_km_per_s": 2.7, "lifetime_ps": 94, "percent_of_heat": 4.3}, {"branch": 3, "at": "q = (2/9, 0, 0)", "equivalent_wavevectors": 6, "frequency_cm-1": 43, "speed_km_per_s": 5.7, "lifetime_ps": 28, "percent_of_heat": 4.0}, {"branch": 1, "at": "q = (1/3, 1/9, 1/9)", "equivalent_wavevectors": 24, "frequency_cm-1": 38, "speed_km_per_s": 3.4, "lifetime_ps": 22, "percent_of_heat": 3.4}, {"branch": 2, "at": "q = (1/3, 1/9, 1/9)", "equivalent_wavevectors": 24, "frequency_cm-1": 40, "speed_km_per_s": 3.0, "lifetime_ps": 25, "percent_of_heat": 3.1}, {"branch": 3, "at": "q = (2/9, 2/9, 0)", "equivalent_wavevectors": 12, "frequency_cm-1": 65, "speed_km_per_s": 5.7, "lifetime_ps": 13, "percent_of_heat": 3.0}], "heat_capacity_weighted_anharmonic_linewidth_percent_of_frequency": 3.6, "cubic_forces_at_classical_thermal_displacements_percent_of_harmonic": 22, "four_phonon_percent_of_heat_carrying_phonons_scattering": 6, "tunnelling_percent_of_conductivity": 9}, "ground_state": {"method": "r²SCAN", "program": "dft", "energy_above_hull_meV_per_atom": 26, "magnetic_order": "none"}, "notes_on_the_results": {"notes": ["The conductivity would be 6% higher without four-phonon scattering, and 1% lower in the relaxation-time approximation.", "Our own correction for the longest sound waves, which phono3py's mesh samples poorly, gives 12% of the conductivity.", "Tunnelling isn't calculated again for the mean values without four-phonon scattering, with one isotope of each element and in grains, but is held at 0.54 W/(m K).", "By the fitted force constants, the lowest optical mode at Γ is 104 cm⁻¹, with 91% of its kinetic energy on Y; and the lowest mode of the waves that double the cell, at L, is 64 cm⁻¹, moving the atoms mostly across the wavevector, with 61% of its kinetic energy on Y, 20% on O and 19% on Sr.", "A separate calculation of its harmonic spectrum, by frozen waves, found no imaginary mode at its own wavevectors.", "The remaining notes are on the crystal's structure and ground state.", "The crystal lies 26 meV per atom above another structure of this formula, a measured one (COD 2002282) in space group Pnma."]}, "run_times": {"this_property": ["Drawing of randomly displaced supercells: 1 s on 4 vCPUs (Intel Xeon).", "r²SCAN single point, 36 runs: from 13 s (56 atoms, 2 k-points) to 30 s (42 atoms, 9 k-points) on 4 vCPUs (AMD EPYC), summing to 12 min.", "r²SCAN single point, 12 runs (70 atoms): from 8 s (4 k-points) to 22 s (2×2×2 k-mesh) on 16 vCPUs (AMD EPYC), summing to 2.6 min.", "r²SCAN DFPT permittivity and Born charges with their ground state (14 atoms, 4×4×4 k-mesh, further k-points of its own for the field's response): 11 s on 16 vCPUs (AMD EPYC).", "phono3py and FourPhonon, phonon Boltzmann transport with three-phonon scattering and randomly sampled four-phonon processes, after a fit of force constants to given forces (14 atoms, 729 three-phonon q-points): 1.9 min on 16 vCPUs (AMD EPYC).", "Together these used 2.0 vCPU-hours."]}}